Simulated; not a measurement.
{"subject": "A step of wet etching: the Si–N bond of Si(CH₃)(OH)₂–NHSiH₃, attacked in water by HF, with 3 further water molecules", "context": "The cluster is a free molecule that stands for one site of SiCN, with no lattice to hold it. The etchant is met in dilute HF. Clusters and etchants are crossed systematically, so this needn't be a workable etch, and one step's rate isn't a film's etch rate.", "cluster_smiles": "C[Si:1](O)(O)[NH:2][SiH3]", "etchant_smiles": "[FH:3]", "numbered_atoms": "1 is the centre, 2 leaves it, and 3 or an atom like it attacks. Protons on N, O, S and halogens are free to move, so the names are of the starting forms.", "total_charge": 0, "method": {"search": "A learned potential (OrbMol-v2), with a correction for the solvent that we fitted to DFT, searched at random for the complexes, intermediates and saddles, with protons passing directly or by way of the other molecules. It kept only paths on which the named etchant breaks the named bond, though a water may bind the centre too, and which leave the cluster's other bonds whole. So an attack by another of the molecules, on another bond or on a capping group may be faster. Most of that search ran on a quicker network that we taught to copy the potential, which then refined the lowest. All structures are closed shells, so no path by way of radicals, or of the solid's own electrons and holes, was searched.", "structures_and_vibrations": "B3LYP-D4 in PySCF, in a C-PCM continuum of water with SMD's radii (but at least 2 Å for metals), then converged the lowest candidates, followed each saddle downhill to both its ends by relaxations in short steps, and gave the vibrations, by differences of its forces. Its basis is def2-SVP on H to F, and def2-TZVP on heavier atoms without the main groups' f functions, with diffuse functions on N, chalcogens and halogens. Every structure, vibration and energy here is from DFT or beyond. ", "energies": "Final energies are single points by PySCF, in the def2-TZVPD basis with density fitting, in SMD's continuum of water at 25 °C, with SMD18's radii for Br and I and at least 2 Å for each metal. Elements past Kr have def2's scalar-relativistic core potentials, and there is no other relativity, no spin–orbit coupling and no counterpoise correction. The second continuum is C-PCM, with 1.2 times the van der Waals radii (1.32 Å for H, and at least 2.4 Å for metals) and no surface tensions. The values in a vacuum are on the same structures. There most ions with two or more negative charges don't bind their last electrons, which only the basis holds in. CCSD(T) is a composite estimate of its basis limit in a vacuum, with ωB97M-V's solvation energy added: Hartree–Fock in quadruple zeta, MP2's correlation extrapolated from triple and quadruple zeta (both by PySCF), and Psi4's DLPNO-CCSD(T) less its local MP2 in triple zeta, with its normal cut-offs, but for a tight one on pairs and looser ones on triples. The bases are jun-cc-pV(n+d)Z for H, B to F and Al to Cl, cc-pwCVnZ for the d block, and aug-cc-pwCVnZ less its highest diffuse shell for the heavier p block, with core potentials from Cu on. The d block's outer cores and the heavier p block's d shells are correlated, and other cores are frozen. On 14 small reactions of ours, the local approximation was 0.014 eV (0.6% of their mean size) from canonical CCSD(T) on average, and at most 0.04 eV (3%), and bound every complex a little too weakly.", "charges_and_bond_orders": "Charges, Wiberg's bond orders (both in intrinsic atomic orbitals) and frontier levels are ωB97M-V's in SMD. Atoms are numbered by their lines in that point's own structure, and angles are in degrees.", "free_energies": "A free energy adds to each method's energy the zero-point and thermal terms of a rigid rotor and harmonic oscillator, with Grimme's free-rotor entropy for soft modes, at 1 mol/L. Each state is the lowest arrangement that was found for it, with no symmetry number or entropy of conformers, so values are for one bond. Changes of conformer and of hydrogen bonds, the moves of protons away from an intermediate's centre or within the reactants' and products' complexes, and a metal's uptake of water are all taken to be fast.", "barriers_and_rates": "The barrier is the largest rise in free energy along the path, from the separate reactants, their complex, or any intermediate that is reached before that rise's top. B3LYP-D4, with estimated thermal terms, judges which minima off the path are so reached. But where such a minimum seemed deep enough to raise the barrier, and its way in lay within about 30 kJ/mol of that top, ωB97M-V at 25 °C settles it for all methods. Every method's barrier is along the path that is lowest by ωB97M-V, which needn't be its own lowest. Rates are Eyring's, with no tunnelling or recrossing. The continuum is that of pure water at 25 °C at every temperature, which is a rough stand-in for a hot or concentrated bath, and its own entropy is counted in the energy. Bringing molecules together costs a gas's entropy here, so a barrier from the separate reactants probably grows too fast with temperature, by roughly 15 kJ/mol in 100 K, and these rates give no reliable activation energy."}, "known_errors": "These calculations missed their check against measurements, in every method. On 31 measured rates of molecules in water, ωB97M-V's barriers are 13 kJ/mol (17%) off on average, which is over a hundredfold in rate. It orders 49 of 53 clearly different pairs of molecules' rates rightly, but its differences are about as far off as the measured ones are large. Against 19 etch rates of Si, Ge and their compounds, each taken as one site's barrier, it's 27 kJ/mol (30%) off, and orders only 16 of 21 clear pairs rightly, so it doesn't predict selectivities. Its 22 activation energies are 30 kJ/mol (51%) too low on average. No molecule tested an oxidation, fluoride's attack on Si, or any bond of Si or Ge but Si–O, and nothing tested HfO₂, ZrO₂, a low-k film or any III–V compound but AlN. For Si–N bonds, ωB97M-V's barriers are 38 kJ/mol (40%) too low on average against six etch rates of silicon nitride, and they wrongly make it faster than silica in dilute HF. In our own tests, three new searches in place of the one, with an earlier and less thorough way of following them up, moved 102 barriers by 4 kJ/mol (6%) on average, 13 of them by over 10, and by at most 26. Converging and vibrating the structures again in a triple-zeta basis on every atom moved 21 smaller cases' barriers by 1.2 kJ/mol (1.4%) on average, and by at most 4. The forces leave out the grid's response. Adding it, on a finer grid, moved 34 structures' free energies by 0.3 kJ/mol on average (0.4% of a typical barrier), and by at most 3.", "separate_reactants": {"about": "The zero of every level is the cluster alone at 1 mol/L, and the etchant together with its waters at 1 mol/L, each in the continuum.", "cluster": {"centre": "Si2", "centre's_charge": 1.8, "centre's_neighbours": [{"atoms": "Si2–N5", "group": "NH(Si), which leaves", "length_ang": 1.716, "bond_order": 0.78, "charge": -1.21, "hydrogen_bonds_accepted": 0}, {"atoms": "Si2–C1", "group": "CH₃", "length_ang": 1.847, "bond_order": 0.8, "charge": -0.94, "angle_from_the_leaving_atom": 115}, {"atoms": "Si2–O3", "group": "OH", "length_ang": 1.658, "bond_order": 0.73, "charge": -0.91, "hydrogen_bonds_accepted": 0, "angle_from_the_leaving_atom": 102}, {"atoms": "Si2–O4", "group": "OH", "length_ang": 1.66, "bond_order": 0.74, "charge": -0.91, "hydrogen_bonds_accepted": 0, "angle_from_the_leaving_atom": 112}], "highest_filled_eV": -9.726, "lowest_empty_eV": 0.77, "imaginary_modes_counted_as_real_per_cm": ["8i"]}, "etchant_with_its_waters": {"molecules": "HF + 3 H₂O", "highest_filled_eV": -11.694}}, "mechanism": "associative: the centre takes a new group, and the bond breaks afterwards", "lowest_path_found": [{"point": "the reactants' complex", "molecules": "Si₂CH₁₀NO₂⁺ + F⁻ + 3 H₂O", "free_energy_at_25_C_kJ_per_mol": {"ωB97M-V": 31.1, "PBE0-D3(BJ)": 24.1, "r²SCAN-D4": 21.4, "LC-ωPBE-D3(BJ)": 28.6, "CCSD(T)": 37.5, "ωB97M-V in C-PCM": 33.8}, "energy_without_thermal_terms_by_ωB97M-V_kJ_per_mol": -38.8, "centre": "Si2", "centre's_charge": 1.79, "centre's_neighbours": [{"atoms": "Si2–N5", "group": "NH₂(Si), which leaves", "length_ang": 1.863, "bond_order": 0.53, "charge": -0.97, "hydrogen_bonds_accepted": 0}, {"atoms": "Si2–C1", "group": "CH₃", "length_ang": 1.833, "bond_order": 0.85, "charge": -0.92, "angle_from_the_leaving_atom": 108}, {"atoms": "Si2–O3", "group": "OH", "length_ang": 1.626, "bond_order": 0.81, "charge": -0.93, "hydrogen_bonds_accepted": 0, "angle_from_the_leaving_atom": 103}, {"atoms": "Si2–O4", "group": "OH", "length_ang": 1.614, "bond_order": 0.86, "charge": -0.94, "hydrogen_bonds_accepted": 0, "angle_from_the_leaving_atom": 105}]}, {"point": "saddle 1", "what": "Between the two ends of its descents, Si2–F7 forms.", "unstable_mode_per_cm": "79i", "that_mode_mostly_changes": ["Si2–F7"], "free_energy_at_25_C_kJ_per_mol": {"ωB97M-V": 49.1, "PBE0-D3(BJ)": 52.7, "r²SCAN-D4": 44.9, "LC-ωPBE-D3(BJ)": 50.8, "CCSD(T)": 55.4, "ωB97M-V in C-PCM": 57.6}, "energy_without_thermal_terms_by_ωB97M-V_kJ_per_mol": -14.6, "centre": "Si2", "centre's_charge": 1.78, "centre's_neighbours": [{"atoms": "Si2–N5", "group": "NH₂(Si), which leaves", "length_ang": 1.891, "bond_order": 0.51, "charge": -0.94, "hydrogen_bonds_accepted": 0}, {"atoms": "Si2–C1", "group": "CH₃", "length_ang": 1.846, "bond_order": 0.82, "charge": -0.93, "angle_from_the_leaving_atom": 102}, {"atoms": "Si2–O3", "group": "OH", "length_ang": 1.63, "bond_order": 0.79, "charge": -0.91, "hydrogen_bonds_accepted": 0, "angle_from_the_leaving_atom": 94}, {"atoms": "Si2–O4", "group": "OH", "length_ang": 1.629, "bond_order": 0.8, "charge": -0.92, "hydrogen_bonds_accepted": 0, "angle_from_the_leaving_atom": 96}, {"atoms": "Si2–F7", "group": "F", "length_ang": 2.551, "bond_order": 0.12, "charge": -0.65, "hydrogen_bonds_accepted": 3, "angle_from_the_leaving_atom": 175}]}, {"point": "intermediate 1", "what": "an adduct", "molecules": "Si₂CH₁₀NO₂F + 3 H₂O", "free_energy_at_25_C_kJ_per_mol": {"ωB97M-V": -3.3, "PBE0-D3(BJ)": 2.7, "r²SCAN-D4": -2.7, "LC-ωPBE-D3(BJ)": 0.3, "CCSD(T)": -1.8, "ωB97M-V in C-PCM": -1.7}, "energy_without_thermal_terms_by_ωB97M-V_kJ_per_mol": -71.6, "centre": "Si2", "centre's_charge": 1.81, "centre's_neighbours": [{"atoms": "Si2–N5", "group": "NH₂(Si), which leaves", "length_ang": 2.086, "bond_order": 0.34, "charge": -0.94, "hydrogen_bonds_accepted": 0}, {"atoms": "Si2–C1", "group": "CH₃", "length_ang": 1.868, "bond_order": 0.78, "charge": -0.93, "angle_from_the_leaving_atom": 89}, {"atoms": "Si2–O3", "group": "OH", "length_ang": 1.673, "bond_order": 0.7, "charge": -0.89, "hydrogen_bonds_accepted": 1, "angle_from_the_leaving_atom": 84}, {"atoms": "Si2–O4", "group": "OH", "length_ang": 1.676, "bond_order": 0.72, "charge": -0.92, "hydrogen_bonds_accepted": 0, "angle_from_the_leaving_atom": 84}, {"atoms": "Si2–F7", "group": "F", "length_ang": 1.714, "bond_order": 0.51, "charge": -0.65, "hydrogen_bonds_accepted": 0, "angle_from_the_leaving_atom": 174}]}, {"point": "saddle 2", "what": "Between the two ends of its descents, Si2–N5 breaks.", "unstable_mode_per_cm": "148i", "that_mode_mostly_changes": ["Si2–N5"], "free_energy_at_25_C_kJ_per_mol": {"ωB97M-V": 3.0, "PBE0-D3(BJ)": 10.1, "r²SCAN-D4": 4.6, "LC-ωPBE-D3(BJ)": 10.1, "CCSD(T)": 6.6, "ωB97M-V in C-PCM": 3.0}, "energy_without_thermal_terms_by_ωB97M-V_kJ_per_mol": -62.7, "centre": "Si2", "centre's_charge": 1.84, "centre's_neighbours": [{"atoms": "Si2–N5", "group": "NH₂(Si), which leaves", "length_ang": 2.439, "bond_order": 0.19, "charge": -0.98, "hydrogen_bonds_accepted": 0}, {"atoms": "Si2–C1", "group": "CH₃", "length_ang": 1.853, "bond_order": 0.81, "charge": -0.92, "angle_from_the_leaving_atom": 84}, {"atoms": "Si2–O3", "group": "OH", "length_ang": 1.64, "bond_order": 0.78, "charge": -0.94, "hydrogen_bonds_accepted": 0, "angle_from_the_leaving_atom": 81}, {"atoms": "Si2–O4", "group": "OH", "length_ang": 1.676, "bond_order": 0.69, "charge": -0.87, "hydrogen_bonds_accepted": 1, "angle_from_the_leaving_atom": 79}, {"atoms": "Si2–F7", "group": "F", "length_ang": 1.676, "bond_order": 0.55, "charge": -0.63, "hydrogen_bonds_accepted": 0, "angle_from_the_leaving_atom": 175}]}, {"point": "the products' complex", "molecules": "SiCH₅O₂F + SiH₅N + 3 H₂O", "free_energy_at_25_C_kJ_per_mol": {"ωB97M-V": -33.0, "PBE0-D3(BJ)": -35.0, "r²SCAN-D4": -40.0, "LC-ωPBE-D3(BJ)": -28.6, "CCSD(T)": -33.2, "ωB97M-V in C-PCM": -36.8}, "energy_without_thermal_terms_by_ωB97M-V_kJ_per_mol": -93.2, "centre": "Si2", "centre's_charge": 1.89, "centre's_neighbours": [{"atoms": "Si2–N5", "group": "NH₂(Si), which leaves", "length_ang": 3.76, "bond_order": 0, "charge": -0.99, "hydrogen_bonds_accepted": 1}, {"atoms": "Si2–C1", "group": "CH₃", "length_ang": 1.837, "bond_order": 0.81, "charge": -0.95}, {"atoms": "Si2–O3", "group": "OH", "length_ang": 1.635, "bond_order": 0.76, "charge": -0.92, "hydrogen_bonds_accepted": 1}, {"atoms": "Si2–O4", "group": "OH", "length_ang": 1.626, "bond_order": 0.8, "charge": -0.94, "hydrogen_bonds_accepted": 0}, {"atoms": "Si2–F7", "group": "F", "length_ang": 1.63, "bond_order": 0.6, "charge": -0.6, "hydrogen_bonds_accepted": 0}]}], "barrier": {"at_25_C_kJ_per_mol": {"ωB97M-V": 49.1, "PBE0-D3(BJ)": 52.7, "r²SCAN-D4": 44.9, "LC-ωPBE-D3(BJ)": 50.8, "CCSD(T)": 55.4, "ωB97M-V in C-PCM": 57.6}, "range_over_the_methods_kJ_per_mol": 12.7, "that_range_as_percent_of_ωB97M-V's_barrier": 26, "by_ωB97M-V_it_runs": "from the separate reactants to saddle 1", "its_parts_by_ωB97M-V_kJ_per_mol": {"energy_in_a_vacuum": 35.1, "the_continuum": -49.7, "zero_point_energy": 13.9, "thermal_enthalpy": 0.2, "minus_T_times_entropy": 49.7}, "the_same_rise_by_the_structures'_B3LYP-D4_kJ_per_mol": 51.0}, "rates": [{"celsius": 25, "barrier_by_ωB97M-V_kJ_per_mol": 49.1, "log10_of_the_rate_per_second_with_1_mol_per_L_of_etchant": {"ωB97M-V": 4.2, "PBE0-D3(BJ)": 3.6, "r²SCAN-D4": 4.9, "LC-ωPBE-D3(BJ)": 3.9, "CCSD(T)": 3.1, "ωB97M-V in C-PCM": 2.7}, "log10_of_the_dilute_rate_constant_from_the_separate_reactants_by_ωB97M-V_L_per_mol_s": 4.2}, {"celsius": 80, "barrier_by_ωB97M-V_kJ_per_mol": 59.3, "log10_of_the_rate_per_second_with_1_mol_per_L_of_etchant": {"ωB97M-V": 4.1, "PBE0-D3(BJ)": 3.6, "r²SCAN-D4": 4.7, "LC-ωPBE-D3(BJ)": 3.9, "CCSD(T)": 3.2, "ωB97M-V in C-PCM": 2.9}}], "net_reaction": {"about": "That bond's reaction with the neutral reagent, between separate molecules in the continuum with no explicit water, each at 1 mol/L but for water, which is pure. Against eight measured equilibria, ωB97M-V's net reactions are 28 kJ/mol (109%) too favourable for the four in which HF replaces a borate's OH, and 6 (47%) off on average for the rest. Against the NBS tables (Wagman et al., J. Phys. Chem. Ref. Data 11, Suppl. 2, 1982), ωB97M-V in SMD hydrates a lone HF 14 kJ/mol (43%) too weakly, and a water 4 kJ/mol (16%) too strongly, which by itself makes the side with HF too high.", "smiles": "C[Si](O)(O)N[SiH3] + F >> C[Si](O)(O)F + N[SiH3]", "free_energy_at_25_C_kJ_per_mol": {"ωB97M-V": -77.1, "PBE0-D3(BJ)": -72.8, "r²SCAN-D4": -81.3, "LC-ωPBE-D3(BJ)": -72.3, "CCSD(T)": -75.5, "ωB97M-V in C-PCM": -78.0}, "energy_without_thermal_terms_by_ωB97M-V_kJ_per_mol": -72.3}, "other_saddles_or_held_points": {"about": "These are the structures' own B3LYP-D4 energies, with no thermal terms, above the reactants' complex. None is on the paths above.", "list": [{"between": ["intermediate 1", "an adduct"], "is_a_saddle": true, "energy_kJ_per_mol": 52.4, "changing_bonds_ang": ["N–H 1.41", "O–H 1.14"]}, {"between": ["the reactants' complex", "an adduct"], "is_a_saddle": true, "energy_kJ_per_mol": 63.5, "changing_bonds_ang": ["Si–F 2.15", "F–H 1.33", "O–H 1.07"]}]}, "starts_in_the_search": 9021, "series": ["Si(OH)₂R–NHSiH₃, in which what changes is the group R on the centre", "Si(CH₃)(OH)₂–NHSiH₃ with each etchant"], "structures_ang": {"the separate cluster": ["C -0.008 -0.549 2.143", "Si 0.574 -0.243 0.418", "O 1.085 1.316 0.178", "O 1.817 -1.319 0.195", "N -0.629 -0.401 -0.797", "Si -1.190 0.758 -1.954", "H 0.818 -0.447 2.865", "H -0.801 0.164 2.418", "H -0.417 -1.569 2.237", "H 1.729 1.692 0.794", "H 2.208 -1.370 -0.691", "H -1.064 -1.321 -0.870", "H -2.268 0.112 -2.743", "H -0.120 1.199 -2.888", "H -1.734 1.979 -1.305"], "the reactants' complex": ["C -0.320 -3.179 0.535", "Si -0.286 -1.349 0.430", "O 0.985 -0.729 1.231", "O -1.731 -0.705 0.757", "N 0.078 -0.879 -1.335", "Si 1.783 -1.112 -1.955", "F -2.219 1.737 0.532", "O -0.344 1.877 -1.226", "O 1.349 1.883 1.035", "O -0.825 2.663 2.528", "H -0.557 -3.490 1.565", "H -1.092 -3.590 -0.135", "H 0.653 -3.612 0.258", "H 1.158 0.262 1.204", "H -1.940 0.290 0.682", "H -0.147 0.151 -1.429", "H 1.699 -1.046 -3.427", "H 2.238 -2.432 -1.483", "H 2.573 -0.004 -1.391", "H -0.593 -1.353 -1.958", "H -1.138 1.940 -0.619", "H -0.536 2.429 -1.999", "H 0.661 2.243 1.648", "H 0.953 2.024 0.149", "H -0.973 3.616 2.612", "H -1.427 2.364 1.791"], "saddle 1": ["C -1.702 0.937 0.560", "Si -0.323 0.294 -0.483", "O -0.128 -1.315 -0.661", "O 0.986 1.245 -0.673", "N -0.990 0.536 -2.235", "Si -0.133 -0.353 -3.591", "F 0.703 -0.184 1.804", "O 2.396 1.720 1.595", "O -1.058 -0.465 3.741", "O 1.150 -2.659 1.322", "H -1.316 1.435 1.459", "H -2.365 0.116 0.874", "H -2.302 1.665 -0.011", "H 0.330 -1.872 0.019", "H 1.560 1.476 0.102", "H -1.007 1.546 -2.436", "H -0.686 -1.717 -3.611", "H -0.459 0.389 -4.826", "H 1.309 -0.313 -3.297", "H -1.984 0.262 -2.245", "H 1.831 0.943 1.862", "H 3.305 1.385 1.570", "H -0.413 -0.339 2.999", "H -1.906 -0.174 3.375", "H 1.123 -1.728 1.674", "H 2.081 -2.830 1.111"], "intermediate 1": ["C 0.753 -1.634 1.756", "Si 0.592 0.184 1.359", "O -0.285 0.640 0.010", "O 1.623 1.279 2.100", "N 2.156 -0.008 -0.008", "Si 2.351 1.333 -1.183", "F -0.693 0.520 2.442", "O -2.926 1.301 0.084", "O -0.774 -1.205 -1.956", "O -3.468 -0.702 -1.719", "H 1.789 -1.886 2.038", "H 0.088 -1.938 2.577", "H 0.502 -2.239 0.869", "H -1.226 0.913 0.160", "H 1.229 1.714 2.871", "H 2.017 -0.891 -0.513", "H 1.967 2.608 -0.547", "H 3.778 1.392 -1.582", "H 1.515 1.033 -2.361", "H -3.384 1.100 0.914", "H -3.223 0.602 -0.551", "H 3.011 -0.148 0.542", "H -0.543 -2.072 -1.588", "H -0.519 -0.557 -1.254", "H -2.523 -0.946 -1.886", "H -3.807 -0.396 -2.573"], "saddle 2": ["C 1.588 2.096 -1.306", "Si 0.829 0.970 -0.044", "O 1.535 -0.490 0.206", "O -0.822 1.040 0.231", "N -0.019 -0.212 -2.003", "Si -1.468 0.434 -2.762", "F 1.276 1.744 1.373", "O -1.902 -1.451 0.799", "O -0.656 -2.064 3.162", "O 1.934 -1.322 2.740", "H 0.811 2.604 -1.898", "H 2.224 1.530 -2.004", "H 2.206 2.864 -0.818", "H -0.152 -1.152 -1.622", "H -1.069 1.581 0.998", "H 0.790 -0.264 -2.627", "H -1.374 1.910 -2.813", "H -2.639 0.012 -1.966", "H -1.627 -0.065 -4.154", "H 2.138 -0.612 3.368", "H -1.589 -0.547 0.564", "H -2.867 -1.378 0.853", "H -1.142 -1.877 2.319", "H -0.750 -3.018 3.303", "H 1.739 -0.732 1.148", "H 1.005 -1.598 2.954"], "the products' complex": ["C -0.683 2.595 2.244", "Si 0.189 1.085 1.666", "O -0.798 -0.129 1.189", "O 1.275 1.476 0.521", "N -1.451 -0.323 -1.411", "Si -1.132 1.113 -2.358", "F 0.974 0.439 2.941", "O 0.719 -2.505 -1.273", "O -0.096 -2.786 1.328", "O 2.433 -0.403 -0.967", "H -1.371 2.356 3.071", "H -1.272 3.028 1.420", "H 0.033 3.355 2.594", "H -1.068 -0.168 0.205", "H 1.711 0.760 -0.023", "H -0.876 -1.138 -1.653", "H 0.333 1.212 -2.539", "H -1.637 2.289 -1.610", "H -1.787 1.094 -3.693", "H -2.430 -0.621 -1.390", "H 1.102 -3.319 -1.634", "H 0.456 -2.722 -0.343", "H 0.638 -2.914 1.947", "H -0.337 -1.833 1.408", "H 1.845 -1.192 -1.096", "H 3.231 -0.751 -0.541"]}, "run_times": ["search by a learned potential (OrbMol-v2) plus a model of solvation (26 atoms): 553 s on 32 vCPUs (Intel Xeon).", "convergence of saddles, with the descents to their ends, by B3LYP-D4 in C-PCM water, in PySCF, 4 runs (26 atoms): 450 to 1,117 s each on 8 vCPUs (AMD EPYC).", "relaxation of the lowest candidates by B3LYP-D4 in C-PCM water, in PySCF, 3 runs (26 atoms): 271 to 340 s each on 8 vCPUs (AMD EPYC, Intel Xeon).", "vibrations by B3LYP-D4 in C-PCM water, in PySCF, 6 runs (15 to 26 atoms): 146 to 762 s each on 16 vCPUs (AMD EPYC, Intel Xeon).", "search by a learned potential (OrbMol-v2) plus a model of solvation, 2 runs (11 to 15 atoms): 196 to 238 s each on 16 vCPUs (AMD EPYC).", "relaxation of the lowest candidates by B3LYP-D4 in C-PCM water, in PySCF, 5 runs (2 to 15 atoms): 12 to 168 s each on 4 vCPUs (AMD EPYC).", "vibrations by B3LYP-D4 in C-PCM water, in PySCF, 4 runs (2 to 11 atoms): 7 to 127 s each on 4 vCPUs (AMD EPYC, Intel Xeon).", "search by a learned potential (OrbMol-v2) plus a model of solvation, 3 runs (2 to 10 atoms): 11 to 195 s each on 4 vCPUs (AMD EPYC).", "def2-TZVPD single points in PySCF, in four functionals in SMD water, and in ωB97M-V also in C-PCM and a vacuum, 10 runs (2 to 26 atoms): 11 to 819 s each on 4 vCPUs (AMD EPYC, Intel Xeon)."]}